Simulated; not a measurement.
{"formula": "CeMgPd2As2", "space_group": "P-3m1", "property": "relaxed structure and formation energy", "method": {"name": "r²SCAN", "program": "dft", "known_error": "On compounds other than oxides and halides in our tests, it missed measured formation enthalpies by 0.06 eV per atom and volumes by 1.6% on average. Its competing phases and elements may have used any of our builds. Put on one zero, their energies agreed within 0.13 meV per atom in nine of ten, but about one magnetic run in fifty ended in another state."}, "notes": ["The hull is built from a list of measured and predicted phases of these elements, in the same method. Most of those were relaxed by a learned potential and then loosely by DFT, which in a few left the potential's cell as it was.", "In our tests the cohesive energies of 22 transition metals missed by 0.4 eV per atom on average, and a compound carries its elements' errors in proportion.", "The states at the Fermi level are averaged over about 0.1 eV.", "Our list of phases has no other structure of this formula, so none was compared.", "r²SCAN leaves the 4f electron of trivalent Ce at the Fermi level, which can make an insulator a metal. A partly filled 4f shell has several states in r²SCAN, and a calculation can end in one that is up to 0.1 eV per atom above the lowest.", "r²SCAN can give a metal moments that are too large, or that the real one lacks, and can choose the wrong order.", "The moment on Ce is the spin alone, without the orbital moment, which opposes the spin and is usually larger."], "values": {"formation_energy_eV_per_atom": -0.994, "energy_above_hull_meV_per_atom": 0, "cohesive_energy_eV_per_atom": 4.26, "band_gap_eV": 0.0, "states_at_fermi_level_per_eV_per_atom": 0.52, "unenhanced_sommerfeld_coefficient_mJ_per_K2_per_mol_of_atoms": 1.22, "density_g_per_cm3": 7.74, "volume_Å3_per_atom": 18.84, "magnetic_order": "antiferromagnetic", "kind_of_order_is_decided_in_this_method": true, "net_moment_μB_per_formula_unit": 0.0, "dimensions_of_bonding": 3, "is_polar": false, "nearest_neighbours_Å": {"Pd–As": 2.54, "Mg–Pd": 2.77, "Ce–As": 3.05}, "neighbours": {"Ce": "6 As at 3.05 Å, 6 Pd at 3.39 Å and 2 Mg at 3.53 Å [CeAs₆ octahedron]", "Mg": "6 Pd at 2.77 Å, 6 As at 3.05 Å and 2 Ce at 3.53 Å", "Pd": "4 As (3 at 2.54 and 1 at 2.98 Å), 3 Mg at 2.77 Å and 3 Ce at 3.39 Å", "As": "4 Pd (3 at 2.54 and 1 at 2.98 Å), 3 Ce at 3.05 Å and 3 Mg at 3.05 Å"}, "shortest_distances_of_other_pairs_Å": {"Pd–Pd": 3.48}, "lowest_mixture_of_other_formulas": [{"formula": "CePd3As2", "space_group": "C2/m", "share_of_atoms": 0.389, "formation_energy_eV_per_atom": -0.888, "structure_is_from": "the Materials Project"}, {"formula": "Mg2Pd5As", "space_group": "Pbam", "share_of_atoms": 0.222, "formation_energy_eV_per_atom": -0.615, "structure_is_from": "Alexandria"}, {"formula": "CeAs", "space_group": "Fm-3m", "share_of_atoms": 0.204, "formation_energy_eV_per_atom": -1.752, "structure_is_from": "the Materials Project"}, {"formula": "Mg3As2", "space_group": "Ia-3", "share_of_atoms": 0.185, "formation_energy_eV_per_atom": -0.794, "structure_is_from": "the Materials Project"}], "energy_above_that_mixture_meV_per_atom": -8}, "structure": {"cell": {"a": 4.301, "c": 7.057}, "sites": [["Ce", "1a", 0, 0, 0], ["Mg", "1b", 0, 0, 0.5], ["Pd", "2d", "1/3", "2/3", 0.3274], ["As", "2d", "1/3", "2/3", 0.7501]], "relaxed_in": "r²SCAN", "before_relaxation": {"source": "a calculated one from the Alexandria database", "space_group": "P-3m1", "cell": {"a": 4.312, "c": 7.002}, "sites": [["Ce", "1a", 0, 0, 0], ["Mg", "1b", 0, 0, 0.5], ["Pd", "2d", "1/3", "2/3", 0.3298], ["As", "2d", "1/3", "2/3", 0.7614]]}}, "notes_on_the_results": {"notes": ["DFT reaches this structure both by itself and after a learned potential has taken the relaxation's first steps. No distortion of lower symmetry was looked for, except any that an order of spins or orbitals brings, so the crystal may be unstable against one.", "Through its 6 As, Ce shares faces with 2 Mg, edges with 6 Ce and 6 Pd, and corners with 12 Mg and 12 Pd. Through its 6 As, Mg shares faces with 2 Ce and 6 Pd, edges with 6 Mg, and corners with 12 Ce and 6 Pd. Through its 4 As, Pd shares faces with 3 Mg, edges with 3 Ce and 3 Pd, and corners with 6 Ce, 3 Mg and 6 Pd (Pd–As–Pd 116°).", "The formation energy is relative to fcc Ce, hcp Mg, fcc Pd (ferromagnetic in r²SCAN, unlike the real metal; the moments lower that metal by about 10 meV per Pd atom) and black As (not its usual form).", "The relaxed crystal is itself among the listed phases, one from Alexandria."]}, "run_times": {"relaxation_and_ground_state": ["The learned potential PET-MAD, first guess at the structure, which DFT may not use (6 atoms): 17 s on 4 vCPUs (AMD EPYC).", "r²SCAN single point, 19 runs: from 6 s (6 atoms, 196 k-points, light settings) to 50 s (12 atoms, 96 k-points, spin-polarised, light settings) on 4 vCPUs (Intel Xeon), summing to 6.3 min.", "r²SCAN single point, 11 runs (spin-polarised): from 20 s (12 atoms, 288 k-points, light settings) to 3.3 min (24 atoms, 288 k-points) on 16 vCPUs (Intel Xeon), summing to 10 min.", "r²SCAN relaxation, 4 runs (spin-polarised): from 15 s (6 atoms, 450 k-points, 6 steps) to 2.9 min (24 atoms, 100 k-points, 5 steps) on 16 vCPUs (Intel Xeon), summing to 3.9 min.", "r²SCAN relaxation, 2 runs (6 atoms, 4 steps): 16 s (196 k-points) and 18 s (108 k-points) on 4 vCPUs (Intel Xeon).", "r²SCAN single point (6 atoms, 196 k-points, spin-polarised, light settings): 53 s on 4 vCPUs (Intel Xeon).", "r²SCAN single point with band energies (12 atoms, 486 k-points, bands at 294 k-points, spin-polarised): 47 s on 16 vCPUs (Intel Xeon).", "Together these used 4.6 vCPU-hours."]}}